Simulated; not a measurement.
{"material": "amorphous Pb₂₄Ti₁₇Te₅₉ oxide", "family": "optical oxide films and glasses", "design": {"base": "Te", "second": "Ti", "second_percent": 17, "third": "Pb", "third_percent": 24, "fourth": null, "fourth_percent": 0}, "nominal_atomic_percent": {"O": 63.77, "Pb": 8.7, "Te": 21.38, "Ti": 6.16}, "method": "One cell of this glass, which learned potentials quenched from the melt and DFT then relaxed. One cell's values scatter about the glass's. Springs kept the hot anions from pairing. So fast a quench leaves more disorder than a real glass has, and the composition may really crystallise or unmix. VASP then calculated the cells in r²SCAN+rVV10 at one k-point, without spin. A cell counts as relaxed if no force is over 0.15 eV/Å. A learned potential proposes how the ions follow a strain or a field, and directions in which it slides are pinned. That can leave one cell's modulus a fifth too high. The moduli are Voigt's averages, an upper bound. Neighbours are counted within 1.32 times the cation's usual distance to its three nearest anions, and their means are over the cations. The mean bond length averages each kind of bond's median. The formation energy is from the elements' crystals and molecules, whose runs had their own cutoff and k-meshes, with no correction. The electrons' responses are plain r²SCAN's. The spectrum is of independent electrons on a finer mesh, with the empty bands raised by HSE06's shift. Tauc's line is fitted where α is 30,000 to 200,000 per cm, and no gap is given where it ends well below the cells' lowest transitions. The index is at 633 nm, from ε∞ in a finite field, with that spectrum's dispersion.", "check_against_measurements": {"summary": "Against measurements on dense films and bulk glasses of oxides and oxynitrides, this method's mean error, and its root-mean-square error in a change, were: density 1% low and 5% (45 cases); Young's modulus 18% low and 21% (29 cases); index 1% high and 3% (34 cases); dielectric constant κ 3% low and 37% (76 cases); Tauc gap 13% low and 23% (31 cases, and 1 with no value). Over amorphous materials of all sorts, they were 1% high and 2% for 50 bond lengths, and 1% high and 13% for 53 coordination numbers. No formation energy or thermal conductivity was compared.", "properties": {"density": {"bar": "met", "least_change_taken_as_resolved": "12%"}, "Young's modulus": {"bar": "missed, with an error in a change of 21% (23% among films), against a bar of 11% and 64% for predicting no change", "least_change_taken_as_resolved": "26%"}, "refractive index": {"bar": "missed, with an error in a change of 4.1% among films, against a bar of 3.5% and 19% for predicting no change", "least_change_taken_as_resolved": "7%"}, "dielectric constant κ": {"bar": "missed, with an error in a change of 37% (45% among films), against a bar of 15% and 90% for predicting no change", "least_change_taken_as_resolved": "57%"}, "Tauc gap": {"bar": "missed, with an error in a change of 23%, against a bar of 9% and 39% for predicting no change", "least_change_taken_as_resolved": "26%"}, "mean bond length": {"bar": "missed, with an error in a change of 2.7% among films, against a bar of 2% and 22% for predicting no change", "least_change_taken_as_resolved": "4%"}, "mean coordination number": {"bar": "missed, with an error in a change of 13% (15% among films), against a bar of 10% and 69% for predicting no change", "least_change_taken_as_resolved": "17%"}}}, "atoms_in_the_cell": {"O": 62, "Pb": 8, "Te": 21, "Ti": 6}, "density_g_per_cm3": 5.825, "youngs_modulus_gpa": 44.847, "mean_coordination": 4.686, "mean_bond_length_angstrom": 2.124, "formation_energy_ev_per_atom": -1.557, "static_dielectric_constant": 21.877, "refractive_index": 2.195, "tauc_gap_ev": 3.613, "bulk_modulus_gpa": 30.035, "shear_modulus_gpa": 17.922, "electronic_dielectric_constant": 4.541, "hse06_gap_between_levels_at_gamma_ev": 3.747, "failures": [], "structure_from_the_learned_potential": {"cubic_cell_side_angstrom": 11.589, "positions_angstrom": {"O": [[2.646, 5.577, 10.103], [0.679, 1.941, 3.73], [5.892, 7.515, 7.984], [1.236, 7.922, 7.359], [7.084, 2.855, 2.34], [4.963, 10.825, 10.849], [5.719, 9.531, 1.612], [4.867, 5.196, 3.325], [3.855, 0.946, 5.516], [3.614, 11.012, 1.607], [4.664, 7.14, 0.284], [5.834, 5.546, 5.986], [0.009, 4.254, 4.386], [7.324, 0.139, 0.619], [9.215, 6.105, 4.73], [3.376, 8.322, 2.585], [6.261, 11.53, 6.213], [11.429, 8.245, 3.738], [6.745, 5.667, 10.769], [1.127, 10.962, 8.7], [4.822, 1.473, 0.758], [4.734, 4.203, 0.498], [9.836, 11.115, 0.717], [11.184, 1.703, 11.582], [3.406, 4.249, 5.567], [3.204, 10.258, 7.084], [10.772, 9.236, 6.123], [3.204, 8.325, 9.292], [8.097, 5.873, 7.516], [8.461, 8.228, 3.245], [9.434, 4.151, 9.52], [0.116, 3.875, 1.557], [8.467, 8.473, 8.315], [1.006, 7.117, 1.48], [0.828, 11.518, 5.984], [0.694, 1.98, 9.2], [9.941, 6.034, 1.913], [10.031, 4.052, 6.56], [10.246, 11.381, 9.725], [1.883, 9.456, 4.426], [9.682, 1.794, 2.294], [1.492, 11.466, 11.435], [6.313, 2.369, 4.806], [8.899, 2.887, 4.562], [1.884, 6.451, 4.227], [5.87, 0.337, 3.073], [2.833, 3.573, 8.34], [7.305, 11.449, 9.321], [8.356, 9.513, 10.99], [0.525, 4.537, 8.654], [7.64, 7.627, 0.853], [10.259, 8.559, 1.089], [1.175, 2.808, 6.416], [3.354, 6.097, 7.486], [7.563, 3.017, 7.337], [2.185, 2.017, 1.647], [11.185, 5.352, 11.05], [0.454, 7.657, 10.386], [3.107, 2.07, 10.516], [4.793, 0.749, 8.51], [9.35, 6.912, 10.567], [8.557, 1.845, 10.549]], "Pb": [[9.438, 2.194, 8.413], [4.757, 2.851, 2.82], [5.418, 2.554, 10.501], [4.65, 10.574, 4.615], [11.316, 6.67, 5.514], [9.538, 3.573, 0.497], [10.981, 9.215, 8.476], [5.419, 5.287, 8.296]], "Te": [[1.71, 3.462, 10.006], [4.288, 5.903, 4.937], [3.069, 8.122, 7.363], [5.43, 1.604, 6.451], [10.521, 5.641, 9.267], [7.646, 7.721, 10.437], [7.747, 1.619, 3.573], [2.297, 7.272, 10.734], [8.556, 9.324, 1.434], [0.085, 10.049, 4.692], [11.039, 0.696, 1.598], [1.926, 4.593, 6.929], [3.984, 9.135, 0.988], [2.174, 0.251, 7.291], [11.164, 2.627, 5.313], [1.334, 3.554, 2.851], [5.579, 10.714, 9.072], [5.79, 5.714, 0.845], [7.485, 7.597, 6.969], [8.169, 4.23, 5.988], [8.454, 6.359, 3.041]], "Ti": [[2.923, 0.914, 0.505], [1.628, 7.821, 3.19], [5.714, 11.489, 1.311], [11.018, 6.962, 0.611], [8.56, 0.093, 10.742], [0.33, 0.427, 10.109]]}}, "structure_relaxed_by_dft": {"cubic_cell_side_angstrom": 11.699, "positions_angstrom": {"O": [[2.651, 5.632, 10.223], [0.688, 1.98, 3.807], [6.078, 7.587, 7.987], [1.262, 7.998, 7.42], [7.233, 2.91, 2.377], [5.133, 10.78, 10.941], [5.688, 9.626, 1.673], [4.887, 5.198, 3.385], [3.951, 1.017, 5.466], [3.629, 11.146, 1.532], [4.61, 7.173, 0.451], [5.894, 5.541, 6.006], [0.022, 4.289, 4.446], [7.419, 0.056, 0.605], [9.352, 6.149, 4.726], [3.293, 8.506, 2.61], [6.303, 11.683, 6.247], [11.499, 8.359, 3.825], [6.683, 5.874, 10.841], [1.114, 11.127, 8.789], [4.882, 1.439, 0.633], [4.843, 4.242, 0.549], [9.967, 11.212, 0.736], [11.22, 1.727, 11.681], [3.41, 4.308, 5.663], [3.202, 10.381, 7.206], [10.878, 9.331, 6.225], [3.177, 8.356, 9.386], [8.218, 5.886, 7.495], [8.583, 8.251, 3.218], [9.526, 4.155, 9.637], [0.051, 3.816, 1.64], [8.695, 8.434, 8.372], [0.964, 7.143, 1.565], [0.824, 11.613, 6.074], [0.672, 2.038, 9.305], [10.009, 6.041, 1.905], [10.129, 4.087, 6.594], [10.354, 11.498, 9.829], [1.833, 9.569, 4.505], [9.726, 1.775, 2.286], [1.486, 11.664, 11.53], [6.416, 2.39, 4.824], [9.023, 2.839, 4.626], [1.848, 6.582, 4.331], [5.902, 0.376, 2.996], [2.82, 3.65, 8.437], [7.445, 11.387, 9.403], [8.576, 9.572, 11.116], [0.494, 4.611, 8.769], [7.693, 7.76, 0.84], [10.385, 8.604, 1.121], [1.185, 2.9, 6.5], [3.412, 6.192, 7.527], [7.64, 3.1, 7.377], [2.24, 2.068, 1.678], [11.243, 5.366, 11.19], [0.439, 7.659, 10.535], [3.083, 2.143, 10.613], [4.964, 0.796, 8.728], [9.379, 6.918, 10.702], [8.57, 1.803, 10.615]], "Pb": [[9.484, 2.204, 8.5], [4.867, 2.877, 2.737], [5.394, 2.588, 10.48], [4.742, 10.755, 4.564], [11.437, 6.758, 5.597], [9.59, 3.601, 0.492], [11.111, 9.304, 8.582], [5.512, 5.376, 8.345]], "Te": [[1.688, 3.531, 10.085], [4.351, 5.917, 4.999], [3.087, 8.198, 7.462], [5.493, 1.653, 6.406], [10.6, 5.657, 9.408], [7.744, 7.833, 10.564], [7.879, 1.652, 3.583], [2.296, 7.32, 10.85], [8.699, 9.389, 1.436], [0.048, 10.154, 4.784], [11.119, 0.729, 1.589], [1.959, 4.663, 7.011], [3.976, 9.24, 1.016], [2.155, 0.231, 7.378], [11.296, 2.68, 5.4], [1.307, 3.582, 2.913], [5.666, 10.811, 9.144], [5.83, 5.799, 0.854], [7.681, 7.65, 7.014], [8.273, 4.266, 6.021], [8.56, 6.389, 3.066]], "Ti": [[2.938, 0.975, 0.504], [1.587, 7.93, 3.265], [5.772, 11.567, 1.241], [11.129, 6.993, 0.648], [8.649, 0.049, 10.836], [0.309, 0.485, 10.215]]}}, "run_times": ["melt and quench on the learned potential PET-MAD-S 1.6 (with VASP's single points, to correct its pressure), 6 runs (97 to 99 atoms): 7,857 to 9,052 s each on 4 vCPUs (AMD EPYC).", "r²SCAN+rVV10 relaxation in VASP, 6 runs (97 to 99 atoms): 992 to 3,410 s each on 16 vCPUs (AMD EPYC).", "r²SCAN response to a field in VASP, 4 runs (97 to 99 atoms): 2,612 to 8,328 s each on 16 vCPUs (AMD EPYC).", "r²SCAN response to a field in VASP (again, by damped steps, as the Born charges had missed their sum rule), with no result, 2 runs: 6,866 to 9,809 s each on 16 vCPUs (AMD EPYC).", "r²SCAN+rVV10 force constants in VASP, 4 runs (97 to 99 atoms): 951 to 1,608 s each on 16 vCPUs (AMD EPYC).", "r²SCAN+rVV10 elastic constants in VASP, 6 runs (97 to 99 atoms): 1,485 to 1,960 s each on 16 vCPUs (AMD EPYC).", "HSE06 levels in VASP, 4 runs (97 to 99 atoms): 236 to 308 s each on 16 vCPUs (AMD EPYC).", "r²SCAN optical spectrum in VASP, 4 runs (97 to 99 atoms): 1,083 to 1,702 s each on 16 vCPUs (AMD EPYC).", "r²SCAN response to a field in VASP (again, by damped steps, as the Born charges had missed their sum rule), 2 runs (97 atoms): 4,403 to 4,549 s each on 16 vCPUs (AMD EPYC)."]}